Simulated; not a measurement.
{"formula": "NaSrCrH6", "space_group": "F-43m", "property": "refractive index and optical absorption", "method": {"name": "r²SCAN by independent particles, moved to HSE06's gap, without excitons, local fields, phonons or spin–orbit coupling", "program": "dft", "known_error": "We have no test on magnets, and in our tests on 54 other crystals with direct gaps over 1.2 eV, it missed the refractive index measured below the gap by 3% on average."}, "notes": ["In a magnet one shift for all transitions is crude, and those within an ion's own shell, which colour many such crystals, are missing. Its magnetic order, with its orbitals, has less symmetry than the given structure, and so adds to any difference between polarisations. Domains, or warmth, would average that part out.", "HSE06 can open a false gap in a magnetic chalcogenide, pnictide or intermetallic compound of V, Cr, Fe, Co or Ni that is really a metal, or make a real gap far too wide: in one of our tests three times the measured one.", "The onsets share the error of HSE06's gap. In our tests on 44 magnetic insulators of 3d metals, HSE06 missed the measured gap, mostly an edge of absorption, by 0.7 eV on average, and was usually too wide.", "The remaining notes are on the crystal's structure and ground state.", "r²SCAN can choose the wrong magnetic order, or give one to a crystal that really has none."], "caution": "Some of these results are doubtful; see the notes after them.", "values": {"refractive_index_at_long_wavelengths": 1.79, "electronic_permittivity": 3.2, "refractive_index_at_589_nm": 1.83, "abbe_number": 31, "onset_of_direct_absorption_at_1_per_μm_eV": 5.24, "onset_above_band_gap_eV": 0.42, "onset_of_direct_absorption_at_10_per_μm_eV": 5.95, "direct_absorption_at_589_nm_per_μm": 0, "efficiency_of_an_ideal_solar_cell_0.5_μm_thick_by_direct_absorption_percent": 0.0}, "structure": {"cell": {"a": 7.493}, "sites": [["Na", "4a", 0, 0, 0], ["Sr", "4b", 0.5, 0.5, 0.5], ["Cr", "4c", 0.25, 0.25, 0.25], ["H", "24g", 0.0214, 0.25, 0.25]], "relaxed_in": "r²SCAN", "starting_structure": "a calculated one, made by putting other elements into a structure from the Materials Project or the Crystallography Open Database and relaxing it with the learned potential PET-OMat"}, "ground_state": {"method": "r²SCAN", "program": "dft", "energy_above_hull_meV_per_atom": 0, "magnetic_order": "antiferromagnetic"}, "notes_on_the_results": {"notes": ["Every transition is moved up by 1.77 eV, which makes the least direct gap 5.02 eV, as in HSE06. The band gap in HSE06 is 4.82 eV, and without phonons nothing is absorbed between the two.", "The transition across r²SCAN's least direct gap is forbidden or nearly so: its Kane energy 2|p|²/m is under 0.01 eV. The first transition at that point whose mean Kane energy is 1 eV or more lies 1.04 eV higher.", "The polarisations' onsets lie close together: their spread, from where one reaches 1 per μm to where all do, is 0.02 eV.", "Up to 12 eV, the mean ε₂, smoothed by 0.1 eV, has 5 peaks, of which the lowest in energy and the most prominent are 0.40 at 5.4 eV, 4.6 at 6.1 eV, 5.4 at 8.0 eV and 4.7 at 9.7 eV.", "The order of its spins splits polarisations that the given structure makes alike, so the spread of the onsets is unsure, and the birefringence may owe something to that order.", "The remaining notes are on the crystal's structure and ground state.", "Without a U, the gap in r²SCAN of a compound with moments on an open d shell can be several times too narrow."]}, "run_times": {"this_property": ["HSE06 single point (18 atoms, 32 k-points, spin-polarised): 12 s on 16 vCPUs (AMD EPYC).", "r²SCAN single point with independent-particle optics (18 atoms, 256 k-points, 108 bands, k·p interpolation between the k-points, spin-polarised): 45 s on 16 vCPUs (AMD EPYC).", "r²SCAN single point with independent-particle optics (18 atoms, 256 k-points, 1 k-point for the optics, 48 empty bands, spin-polarised): 17 s on 16 vCPUs (AMD EPYC).", "Together these used 20 vCPU-minutes."]}}